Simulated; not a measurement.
{"formula": "FeOCl", "space_group": "Pmmn", "property": "lattice thermal conductivity", "of": {"temperature_K": 600}, "method": {"name": "the phonons' Boltzmann equation with three-phonon, four-phonon and isotope scattering but none by spins, and wave-like tunnelling between branches, on forces from r²SCAN+U+rVV10", "program": "The DFT code, phono3py 4.13 and FourPhonon 1.3, with our own scripts for the force constants", "known_error": "In our test of r²SCAN+rVV10 near 300 K on 14 crystals of layers or chains, and none of molecules, it was typically a factor of 1.4 from the measured value, and mostly too high. None of those was a metal or a magnet, or held hydrogen."}, "notes": ["The conductivity is a mean over directions, for the perfect lattice as it is at 0 K, whether or not that survives to this temperature.", "The force constants were fitted to the forces in 76 randomly displaced supercells, with Born charges found by perturbation theory with PBEsol+U, on the crystal as relaxed in that, with a U of 3.5 eV on Fe.", "Across weak bonds the value is the least sure: in three layered crystals, other random supercells moved it by 11 to 24%, and the ratio of the best direction to the worst by up to 37%.", "The strongest bonds set the cubic forces' share, which says little of a loosely held atom.", "The carriers' medians are weighted by the heat that each mode carries, and that of the free path needn't be the product of the other two. These medians follow whichever modes still carry the heat, so more scattering can raise them.", "The carriers' speed along a direction is only its part that way, and the figures that name no direction are of the mean.", "Branches are counted from the lowest at each wavevector.", "The phonons' mesh has 1,995 wavevectors, and a listed mode's share of the heat is that of all its equivalent wavevectors together. The modes nearest Γ also stand for the longer waves that the mesh misses, so their shares, and those of the lowest frequencies, depend on the mesh. The four-phonon rates are sampled at random, so the lifetime and share of a mode that is scattered mostly that way can be far off.", "Tunnelling between branches is in the conductivity, and is left out of the shares of the heat and of the medians.", "The heat capacity and the diffusivity too are the vibrations' alone.", "Wavevectors q are in the reciprocal axes of the conventional cell.", "The remaining notes are on the crystal's structure and ground state.", "In our tests on oxides, the gap in r²SCAN with a U missed measured ones by 0.5 eV on average, and was about as often too wide as too narrow.", "r²SCAN+U+rVV10 can choose the wrong magnetic order, or give one to a crystal that really has none."], "caution": "Some of these results are doubtful; see the notes after them.", "values": {"conductivity_W_per_m_K": 4.4, "conductivity_by_axis_W_per_m_K": {"a": 6.9, "b": 5.5, "c": 0.74}, "isotopically_pure_conductivity_W_per_m_K": 4.4, "conductivity_in_100_nm_grains_W_per_m_K": 3.1, "conductivity_by_axis_within_one_100_nm_grain_W_per_m_K": {"a": 4.8, "b": 4.2, "c": 0.47}, "frequency_below_which_heat_is_carried_in_100_nm_grains_cm-1": {"50%": 86, "90%": 349}, "percent_of_heat_by_the_lowest_three_branches_in_100_nm_grains": 59, "lattice_thermal_diffusivity_mm2_per_s": 1.8, "isochoric_heat_capacity_MJ_per_m3_K": 2.4, "heat_carriers": {"median_free_path_nm": 22, "median_speed_km_per_s": 3.2, "median_lifetime_ps": 5.8, "percent_of_heat_capacity_that_carries_half_the_heat": 0.91}, "heat_carriers_along_the_best_direction": {"median_speed_km_per_s": 3.0, "median_lifetime_ps": 6.0, "percent_of_heat_capacity_that_carries_half_the_heat": 0.43}, "heat_carriers_along_the_worst_direction": {"median_speed_km_per_s": 1.8, "median_lifetime_ps": 30, "percent_of_heat_capacity_that_carries_half_the_heat": 0.04}, "frequency_below_which_heat_is_carried_cm-1": {"50%": 58, "90%": 285}, "percent_of_heat_by_frequency_cm-1": {"0 to 50": 42, "50 to 100": 25, "100 to 150": 12, "150 to 200": 4, "200 to 250": 4, "250 to 300": 3, "300 to 350": 2, "350 to 400": 3, "over 400": 4}, "percent_of_heat_by_branch": {"1": 16, "2": 28, "3": 26, "4": 5, "5": 5, "6": 2, "7 to 18": 17}, "modes_that_carry_the_most_heat": [{"branch": 2, "at": "q = (1/19, 0, 0)", "equivalent_wavevectors": 2, "frequency_cm-1": 21, "speed_km_per_s": 3.9, "lifetime_ps": 190, "percent_of_heat": 5.1}, {"branch": 2, "at": "q = (0, 1/15, 0)", "equivalent_wavevectors": 2, "frequency_cm-1": 23, "speed_km_per_s": 3.8, "lifetime_ps": 150, "percent_of_heat": 4.3}, {"branch": 3, "at": "q = (1/19, 0, 1/7)", "equivalent_wavevectors": 4, "frequency_cm-1": 38, "speed_km_per_s": 6.1, "lifetime_ps": 22, "percent_of_heat": 2.7}, {"branch": 2, "at": "q = (1/19, 0, 1/7)", "equivalent_wavevectors": 4, "frequency_cm-1": 24, "speed_km_per_s": 3.6, "lifetime_ps": 63, "percent_of_heat": 2.6}, {"branch": 3, "at": "q = (1/19, 0, 0)", "equivalent_wavevectors": 2, "frequency_cm-1": 36, "speed_km_per_s": 6.6, "lifetime_ps": 35, "percent_of_heat": 2.6}, {"branch": 3, "at": "q = (1/19, 1/15, 1/7)", "equivalent_wavevectors": 8, "frequency_cm-1": 55, "speed_km_per_s": 5.8, "lifetime_ps": 12, "percent_of_heat": 2.5}, {"branch": 3, "at": "q = (1/19, 1/15, 0)", "equivalent_wavevectors": 4, "frequency_cm-1": 53, "speed_km_per_s": 6.0, "lifetime_ps": 17, "percent_of_heat": 1.9}, {"branch": 2, "at": "q = (0, 1/15, 1/7)", "equivalent_wavevectors": 4, "frequency_cm-1": 26, "speed_km_per_s": 3.5, "lifetime_ps": 45, "percent_of_heat": 1.8}], "heat_capacity_weighted_anharmonic_linewidth_percent_of_frequency": 5.5, "cubic_forces_at_classical_thermal_displacements_percent_of_harmonic": 23, "four_phonon_percent_of_heat_carrying_phonons_scattering": 22, "tunnelling_percent_of_conductivity": 5}, "structure": {"origin_choice": 2, "cell": {"a": 3.297, "b": 3.779, "c": 7.9}, "sites": [["Fe", "2a", 0.25, 0.25, 0.1155], ["O", "2b", 0.25, 0.75, 0.048], ["Cl", "2b", 0.25, 0.75, 0.668]], "relaxed_in": "r²SCAN+U+rVV10 (U = 2.5 eV on Fe)", "starting_structure": "a measured one from the Crystallography Open Database"}, "ground_state": {"method": "r²SCAN+U+rVV10", "program": "dft", "energy_above_hull_meV_per_atom": 1, "magnetic_order": "antiferromagnetic"}, "notes_on_the_results": {"notes": ["The forces are those of the antiferromagnetic state that was calculated, at 0 K. Its spins then have less symmetry than the crystal, so the fit averages the force constants over their domains, and misses the harmonic forces by 2.0%. Heat that the spins carry is left out, and so is their scattering of phonons. That scattering would lower the lattice's part, above all where the spins are disordered. In our test at 300 K, MnF₂, MnO and MnTe, and NiO and Fe₂O₃ with a U, came out at 0.7 to 1.4 times their measured conductivities, but Cr₂O₃ at 3.4 times.", "The conductivity would be 39% higher without four-phonon scattering, and 2% lower in the relaxation-time approximation.", "Our own correction for the longest sound waves, which phono3py's mesh samples poorly, gives 11% of the conductivity.", "The grains' walls are taken to scatter every phonon. The conductivity in grains includes 0.24 W/(m K) of tunnelling, which was calculated again with the walls' scattering added to the modes' widths. The values by axis within one grain include tunnelling.", "Tunnelling isn't calculated again for the mean values without four-phonon scattering and with one isotope of each element, but is held at 0.23 W/(m K).", "By the fitted force constants, the lowest optical mode at Γ is 97 cm⁻¹, moving the atoms mostly along b, with 99% of its kinetic energy on Cl; and the lowest mode of the waves that double the cell, at q = (0, 0, 1/2), is 28 cm⁻¹, with 57% of its kinetic energy on Fe, 27% on Cl and 16% on O. Under 40 cm⁻¹ the fit can be off by tens of cm⁻¹, and can hide a weak instability. A mode can be low because its atoms are heavy, so these shares needn't show which atom is held most loosely.", "At 600 K its phonons are strongly damped. Heat then also shifts their frequencies, which is left out, and can change the value by a third or more.", "A separate calculation of its harmonic spectrum, by frozen waves, found no imaginary mode at its own wavevectors.", "The remaining notes are on the crystal's structure and ground state.", "In its magnetic order, a distortion strains the crystal by up to 0.3%, which is averaged out in the structure that is given."]}, "run_times": {"this_property": ["Drawing of randomly displaced supercells: 1 s on 4 vCPUs (AMD EPYC).", "r²SCAN+U+rVV10 single point, 80 runs (spin-polarised): from 10 s (48 atoms, 4 k-points) to 35 s (60 atoms, 12 k-points) on 16 vCPUs (AMD EPYC), summing to 24 min.", "PBEsol+U single point (12 atoms, 63 k-points, spin-polarised): 10 s on 4 vCPUs (AMD EPYC).", "PBEsol+U relaxation, 2 runs (12 atoms, spin-polarised): 10 s (192 k-points, 2 steps) and 12 s (63 k-points, 9 steps) on 16 vCPUs (AMD EPYC).", "PBEsol+U single point with band energies, 2 runs (12 atoms, 192 k-points, spin-polarised): 10 s (bands at 48 k-points) and 14 s (bands at 110 k-points) on 16 vCPUs (AMD EPYC).", "PBEsol+U DFPT permittivity and Born charges with their ground state (12 atoms, 72 k-points, further k-points of its own for the field's response, spin-polarised): 40 s on 16 vCPUs (AMD EPYC).", "phono3py and FourPhonon, phonon Boltzmann transport with three-phonon scattering and randomly sampled four-phonon processes, after a fit of force constants to given forces (6 atoms, 1,995 three-phonon q-points): 3.8 min on 16 vCPUs (AMD EPYC).", "Together these used 7.7 vCPU-hours."]}}